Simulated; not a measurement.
{"formula": "Sc3RuC4", "space_group": "C2/m", "property": "Bader charges", "method": {"name": "r²SCAN, with Bader's analysis of the density", "program": "our DFT code", "known_error": "In our tests on over 100 crystals, our DFT code's and VASP's mean charges of an element differed by 0.01 e in the median, and by about 0.3 e at most, in perchlorates, where our DFT code's match a calculation with all the electrons."}, "notes": ["A Bader charge is not an oxidation state: in a salt it's usually smaller, and in an alloy it also counts how the atoms share the space.", "Our own script averages the atoms' charges, and gives any maximum of the density on a bond between two like atoms of a non-metal or metalloid to those atoms.", "Electrons between the atoms, as in an electride, count as an atom's unless the density has a maximum there."], "values": {"mean_charges_e": {"Sc": 1.68, "Ru": -0.15, "C": -1.22}, "mean_basin_volumes_Å3": {"Sc": 9.5, "Ru": 16.2, "C": 11.9}}, "structure": {"cell": {"a": 12.803, "b": 4.471, "c": 6.678, "beta": 105.13}, "sites": [["Sc", "2a", 0, 0, 0], ["Sc", "2c", 0, 0, 0.5], ["Sc", "4i", 0.3094, 0, 0.4045], ["Sc", "4i", 0.3113, 0, 0.9061], ["Ru", "4i", 0.4997, 0, 0.2641], ["C", "8j", 0.1285, 0.1596, 0.315], ["C", "8j", 0.1294, 0.1592, 0.8138]], "relaxed_in": "r²SCAN", "starting_structure": "a measured one from the Crystallography Open Database"}, "ground_state": {"method": "r²SCAN", "program": "our DFT code", "energy_above_hull_meV_per_atom": 0, "magnetic_order": "none"}, "run_times": {"this_property": ["Our DFT code, r²SCAN single point with Bader charges (16 atoms, 576 k-points): 16 s on 16 vCPUs (AMD EPYC)."]}}